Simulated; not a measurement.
{"material": "amorphous Sn₇₀Si₂₁Ga₉ oxide", "nominal_atomic_percent": {"Ga": 3.05, "O": 66.16, "Si": 7.11, "Sn": 23.69}, "how_its_cells_were_made": "The learned potential PET-MAD-S 1.6 cooled 6 melts of about 100 atoms (starting temperature 3500 to 3900 K) at 77 to 86 K/ps, with its pressure corrected to DFT's, to 45% of their starting temperature, and then to 300 K in a few ps. VASP, in r²SCAN+rVV10 without spin, then relaxed each glass's atoms and volume at 0 K. Springs kept the hot anions from pairing. So fast a quench leaves more disorder than a real glass has, and the composition may really crystallise or unmix.", "cells": 6, "density": {"method": "The volume that VASP's r²SCAN+rVV10 gave after the learned potential's quench.", "known_error": "It was 4% from the measured density (root mean square) in 45 oxide glasses and dense films.", "g_per_cm3": 5.41}, "thermal_conductivity": {"method": "Calculated by the harmonic theory of Allen and Feldman, in r²SCAN+rVV10 without spin, by our plane-wave PAW DFT code. That relaxed each cell's atoms again at its volume, to 0.003 eV/Å, and found its force constants by perturbation theory, at 500 eV and Γ. They were interpolated to 4×4×4 wavevectors, with the long-ranged forces of the Born charges. A mode's diffusivity sums its couplings to the others by the heat flux, and we gave that sum's delta function a Gaussian's standard deviation of 1.1 to 1.2 meV, which is four spacings of the lower half of the modes. The modes have Bose–Einstein statistics, and the structure is frozen at every temperature. Anharmonicity, the long free paths of sound waves, any electrons' heat and a film's interfaces are left out.", "known_error": "It usually reads low, and it failed its check on films. For about 55 bulk oxide glasses at room temperature, it gave a median 0.8 of the measured value, and 0.65 to 1.1 for eight in ten. About a quarter of those were measured as diffusivities, which we multiplied by our own heat capacities. For 19 oxide and nitride films the median was 0.8 too, but that range was 0.5 to 1.6, and it predicted the changes between one laboratory's films no better than assuming none. In–Zn and In–Ga–Zn oxides read 0.45 to 0.75, and no oxide of Hf or Zr could be checked. Other temperatures are nearly unchecked, and the cold values can be much lower still, as Si₃N₄'s was at 100 K.", "numerical_tests": "In tests on three to fourteen oxide cells each, other k-points, a higher cutoff or HSE06 moved the value at 300 K by under 2%. Twice the atoms moved Al₂O₃'s by 2%, and SiO₂'s by −1 ± 8%. VASP's force constants, with our own sum, agreed within 3% in two cells.", "cautions": ["Some of these results are doubtful; see the notes after them."], "at_300_k_w_per_m_k": 0.661, "its_standard_error_over_the_cells": 0.02, "by_cell_at_300_k_w_per_m_k": {"1": 0.616, "2": 0.708, "3": 0.685, "4": 0.667, "5": 0.679, "6": 0.61}, "thermal_diffusivity_at_300_k_mm2_per_s": 0.293, "by_temperature_w_per_m_k": {"100 K": 0.377, "150 K": 0.492, "200 K": 0.57, "250 K": 0.623, "300 K": 0.661, "400 K": 0.708, "500 K": 0.735, "600 K": 0.751}, "notes_on_the_results": {"cautions": ["In cells 5 and 6, some interpolated modes away from Γ are imaginary, and are left out.", "In cell 5, halving or doubling the Gaussian changes the value at 100 K by 11%."]}}, "minimum_thermal_conductivity": {"method": "Cahill and Pohl's formula, for comparison, with the speeds of sound from Voigt's averages of VASP's r²SCAN+rVV10 elastic constants. For those a learned potential proposed how the ions follow a strain.", "known_error": "For about 75 oxides and nitrides, the value at 300 K was a median 1.0 times the measured one, and 0.7 to 1.6 for eight in ten. Such cells' Young's moduli average about a fifth under the measured ones, so the speeds are probably a tenth low.", "longitudinal_and_transverse_speeds_km_per_s": [4.94, 2.66], "at_300_k_w_per_m_k": 0.93, "at_high_temperature_w_per_m_k": 1.0}, "thermodynamics": {"method": "Our harmonic sums over the same r²SCAN+rVV10 modes of our DFT code, at constant volume.", "known_error": "They weren't checked against measurements. They leave out anharmonicity, expansion, the glass transition and the configurational entropy.", "heat_capacity_j_per_g_k": {"100 K": 0.171, "150 K": 0.256, "200 K": 0.324, "250 K": 0.376, "300 K": 0.417, "400 K": 0.471, "500 K": 0.504, "600 K": 0.525}, "vibrational_entropy_at_300_k_j_per_k_and_mole_of_atoms": 18.6, "zero_point_energy_mev_per_atom": 76.4}, "vibrations": {"method": "Our sums over the same harmonic r²SCAN+rVV10 modes and Allen–Feldman diffusivities of our DFT code, with the cells pooled. A participation ratio is 1 where all atoms share a mode's energy equally.", "known_error": "They weren't checked against measurements. In four cells of various glasses, VASP's wavenumbers agreed within about 5 cm⁻¹ (root mean square). So small a cell describes the lowest band poorly, and overstates a localised mode's participation ratio.", "columns": ["per cent of the modes", "their mean diffusivity in mm²/s", "per cent of the conductivity at 300 K", "their mean participation ratio at Γ", "per cent of the infrared intensity at Γ, by the Born charges of every cell"], "by_wavenumber_per_cm": {"0 to 100": [8.3, 0.622, 24.4, 0.25, 1.0], "100 to 200": [18.1, 0.39, 32.2, 0.34, 5.0], "200 to 300": [15.9, 0.269, 18.2, 0.37, 9.1], "300 to 400": [12.0, 0.184, 8.4, 0.3, 11.2], "400 to 500": [11.3, 0.178, 6.6, 0.25, 15.1], "500 to 600": [11.3, 0.189, 5.9, 0.24, 16.3], "600 to 700": [8.2, 0.147, 2.7, 0.15, 9.9], "700 to 800": [5.1, 0.087, 0.8, 0.08, 6.6], "800 to 900": [3.7, 0.063, 0.3, 0.06, 7.2], "900 to 1000": [3.4, 0.073, 0.3, 0.06, 8.2], "1000 to 1100": [2.3, 0.089, 0.2, 0.05, 7.9], "1100 to 1200": [0.5, 0.056, 0.0, 0.03, 2.1], "1200 to 1300": [0.1, 0.075, 0.0, 0.01, 0.3]}}, "dielectric_response": {"method": "Perturbation theory in r²SCAN+rVV10 by our DFT code, on a shifted 2×2×2 mesh, with the ions' part from the harmonic modes at Γ. One soft mode can dominate that part in a cell, so these are medians over every cell.", "known_error": "These weren't themselves checked against measurements. In 356 oxide cells both constants were a median 2% above those of a method in VASP, whose static constant erred by about 25% against measured oxides. That one was 1.6 to 1.8 times too high for five of nine films with much La or Zr, and only 0.4 to 0.6 of the four highest measured constants, those of Nb₂O₅, SrTa₂O₆, LaLuO₃ and a bismuth borate.", "electronic_dielectric_constant": 3.68, "static_dielectric_constant": 12.3, "mean_born_charges_e": {"Ga": 2.99, "O": -1.94, "Si": 3.42, "Sn": 4.01}}, "run_times": ["r²SCAN+rVV10 relaxation, perturbation theory with a field and Allen–Feldman sums in our DFT code, 6 runs (98 to 103 atoms): 540 to 717 s each on 16 vCPUs (AMD EPYC)."]}